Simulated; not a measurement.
{"series": "The structure and bands of amorphous In–Ga–Zn oxides with In:Ga = 5:1", "what_changes": "Zn's share of the cations, and the rate of cooling where the members' names differ in it", "about": "These values are gathered from the members' own records, and the series may have further members that aren't given here. A pair of members is compared in the methods that have both. The methods disagree on it if two put it in opposite orders, each by more than any stated margin, and it's otherwise too close to tell if one is within that margin. Signs are counted likewise. A percentage is null where the mean size is within the margin. Agreement between methods doesn't show that they're right.", "quantities": [{"quantity": "gap, in eV", "methods_and_checks": ["Plane-wave PAW calculations in the DFT code, on periodic amorphous cells of about 72 metal atoms, which a learned potential quenched and r²SCAN relaxed. The other methods are single points there, and the nuclei are at rest. DD-PBE0 has 1/ε∞ of exact exchange, and HISS is a double range-separated hybrid. DD-RSH-CAM has Thomas and Fermi's range here, counting the d shells, which isn't fitted to ε(q) as the published method's is. Each value is from six to eight cells, which the methods share, so they can agree on a difference that is only the cells' scatter. Cells that began to crystallise were dropped, and r²SCAN aged the rest by keeping the lower forms that passing defects set off. Real films are sputtered or grown, and not quenched. The gap is from the highest filled level to the lowest empty one. The former is a localised tail state, so it isn't a Tauc gap. Before any ageing, eight cells of InGaZnO₄ that were three times as large had mean gaps at Γ 11 ± 4% narrower in r²SCAN and 7 ± 2% in HSE06 than eight of this size (with standard errors). So the gap isn't converged in size, probably since a larger cell holds a deeper tail state. Against measured films, r²SCAN's densities of InGaZnO₄, In₂O₃ and Ga₂O₃ were 2.3% off and the peaks of six bond lengths 0.9% (root mean squares), within our bars of 5 and 2%. Ten measured gaps, of eight compositions from In:Ga:Zn 1:0:1 to Ga₂O₃, were compared with the nearest of ours. On average HSE06's were 21% too narrow, which misses our bar of 15%, r²SCAN's 56%, TASK's 25% and those of G₀W₀ on r²SCAN 6%, while HISS's were 8% too wide, DD-PBE0's 9% and DD-RSH-CAM's 34%. A measured gap is an extrapolated onset, which leaves out the tail states that set these. HSE06's changes with composition were off by 18% of the measured changes (0.14 eV), within our bar of 50%. With no bar set, for InGaZnO₄ and Ga₂O₃ the root of DD-PBE0's ε∞ was 3 to 5% under the refractive index at 620 to 980 nm, and that ε∞ with the ions' part was 1 and 10% over the static permittivity. The masses and edges weren't checked."], "members": [{"member": "In:Ga:Zn = 5:1:3, cooled at 10 K/ps", "note": "r²SCAN's standard error over 6 cells is 0.04. The two DD hybrids take 1/ε∞ = 0.255.", "r²SCAN": 1.08, "TASK": 1.99, "HSE06": 2.14, "HISS": 3.05, "DD-PBE0": 2.88, "DD-RSH-CAM": 3.64, "G₀W₀ on r²SCAN": 2.42}, {"member": "In:Ga:Zn = 5:1:6, cooled at 10 K/ps", "note": "r²SCAN's standard error over 7 cells is 0.02. The two DD hybrids take 1/ε∞ = 0.256.", "r²SCAN": 1.08, "TASK": 1.98, "HSE06": 2.17, "HISS": 3.06, "DD-PBE0": 2.91, "DD-RSH-CAM": 3.73, "G₀W₀ on r²SCAN": 2.51}], "agreement": {"margin": 0.1, "all methods": {"on_each_member's_sign": {"agree": 2, "disagree": 0}, "on_each_pair's_order": {"agree": 0, "disagree": 0, "too_close_to_tell": 1}}, "TASK against r²SCAN": {"on_each_member's_sign": {"agree": 2, "disagree": 0}, "on_each_pair's_order": {"agree": 0, "disagree": 0, "too_close_to_tell": 1}, "mean_difference": 0.905, "mean_absolute_difference_as_percent_of_the_mean_size": 83.8, "mean_absolute_difference_in_changes_between_members_as_percent_of_their_mean_size": null}, "HSE06 against r²SCAN": {"on_each_member's_sign": {"agree": 2, "disagree": 0}, "on_each_pair's_order": {"agree": 0, "disagree": 0, "too_close_to_tell": 1}, "mean_difference": 1.07, "mean_absolute_difference_as_percent_of_the_mean_size": 99.5, "mean_absolute_difference_in_changes_between_members_as_percent_of_their_mean_size": null}, "HISS against r²SCAN": {"on_each_member's_sign": {"agree": 2, "disagree": 0}, "on_each_pair's_order": {"agree": 0, "disagree": 0, "too_close_to_tell": 1}, "mean_difference": 1.97, "mean_absolute_difference_as_percent_of_the_mean_size": 182.9, "mean_absolute_difference_in_changes_between_members_as_percent_of_their_mean_size": null}, "DD-PBE0 against r²SCAN": {"on_each_member's_sign": {"agree": 2, "disagree": 0}, "on_each_pair's_order": {"agree": 0, "disagree": 0, "too_close_to_tell": 1}, "mean_difference": 1.81, "mean_absolute_difference_as_percent_of_the_mean_size": 168.1, "mean_absolute_difference_in_changes_between_members_as_percent_of_their_mean_size": null}, "DD-RSH-CAM against r²SCAN": {"on_each_member's_sign": {"agree": 2, "disagree": 0}, "on_each_pair's_order": {"agree": 0, "disagree": 0, "too_close_to_tell": 1}, "mean_difference": 2.6, "mean_absolute_difference_as_percent_of_the_mean_size": 241.2, "mean_absolute_difference_in_changes_between_members_as_percent_of_their_mean_size": null}, "G₀W₀ on r²SCAN against r²SCAN": {"on_each_member's_sign": {"agree": 2, "disagree": 0}, "on_each_pair's_order": {"agree": 0, "disagree": 0, "too_close_to_tell": 1}, "mean_difference": 1.38, "mean_absolute_difference_as_percent_of_the_mean_size": 128.2, "mean_absolute_difference_in_changes_between_members_as_percent_of_their_mean_size": null}}}, {"quantity": "valence edge against a reference at the O atoms, in eV", "methods_and_checks": ["Plane-wave PAW calculations in the DFT code, on periodic amorphous cells of about 72 metal atoms, which a learned potential quenched and r²SCAN relaxed. The other methods are single points there, and the nuclei are at rest. DD-PBE0 has 1/ε∞ of exact exchange, and HISS is a double range-separated hybrid. DD-RSH-CAM has Thomas and Fermi's range here, counting the d shells, which isn't fitted to ε(q) as the published method's is. Each value is from six to eight cells, which the methods share, so they can agree on a difference that is only the cells' scatter. Cells that began to crystallise were dropped, and r²SCAN aged the rest by keeping the lower forms that passing defects set off. Real films are sputtered or grown, and not quenched. An edge's zero is the electrostatic potential within 0.5 Å of the O nuclei, less the free atom's, as a mean. It depends on the PAW datasets, so only changes between films in one method mean anything. Those aren't band offsets, since the zero moves with O's neighbours, as a core level does. Before any ageing, eight cells of InGaZnO₄ that were three times as large had mean gaps at Γ 11 ± 4% narrower in r²SCAN and 7 ± 2% in HSE06 than eight of this size (with standard errors). So the gap isn't converged in size, probably since a larger cell holds a deeper tail state."], "members": [{"member": "In:Ga:Zn = 5:1:3, cooled at 10 K/ps", "note": "r²SCAN's standard error over 6 cells is 0.03. The two DD hybrids take 1/ε∞ = 0.255.", "r²SCAN": -10.22, "TASK": -10.73, "HSE06": -11.02, "HISS": -12.05, "DD-PBE0": -11.47, "DD-RSH-CAM": -12.27}, {"member": "In:Ga:Zn = 5:1:6, cooled at 10 K/ps", "note": "r²SCAN's standard error over 7 cells is 0.02. The two DD hybrids take 1/ε∞ = 0.256.", "r²SCAN": -10.19, "TASK": -10.69, "HSE06": -11.01, "HISS": -12.03, "DD-PBE0": -11.47, "DD-RSH-CAM": -12.32}], "agreement": {"margin": 0.09, "all methods": {"on_each_member's_sign": {"agree": 2, "disagree": 0}, "on_each_pair's_order": {"agree": 0, "disagree": 0, "too_close_to_tell": 1}}, "TASK against r²SCAN": {"on_each_member's_sign": {"agree": 2, "disagree": 0}, "on_each_pair's_order": {"agree": 0, "disagree": 0, "too_close_to_tell": 1}, "mean_difference": -0.505, "mean_absolute_difference_as_percent_of_the_mean_size": 4.9, "mean_absolute_difference_in_changes_between_members_as_percent_of_their_mean_size": null}, "HSE06 against r²SCAN": {"on_each_member's_sign": {"agree": 2, "disagree": 0}, "on_each_pair's_order": {"agree": 0, "disagree": 0, "too_close_to_tell": 1}, "mean_difference": -0.81, "mean_absolute_difference_as_percent_of_the_mean_size": 7.9, "mean_absolute_difference_in_changes_between_members_as_percent_of_their_mean_size": null}, "HISS against r²SCAN": {"on_each_member's_sign": {"agree": 2, "disagree": 0}, "on_each_pair's_order": {"agree": 0, "disagree": 0, "too_close_to_tell": 1}, "mean_difference": -1.83, "mean_absolute_difference_as_percent_of_the_mean_size": 18.0, "mean_absolute_difference_in_changes_between_members_as_percent_of_their_mean_size": null}, "DD-PBE0 against r²SCAN": {"on_each_member's_sign": {"agree": 2, "disagree": 0}, "on_each_pair's_order": {"agree": 0, "disagree": 0, "too_close_to_tell": 1}, "mean_difference": -1.27, "mean_absolute_difference_as_percent_of_the_mean_size": 12.4, "mean_absolute_difference_in_changes_between_members_as_percent_of_their_mean_size": null}, "DD-RSH-CAM against r²SCAN": {"on_each_member's_sign": {"agree": 2, "disagree": 0}, "on_each_pair's_order": {"agree": 0, "disagree": 0, "too_close_to_tell": 1}, "mean_difference": -2.09, "mean_absolute_difference_as_percent_of_the_mean_size": 20.5, "mean_absolute_difference_in_changes_between_members_as_percent_of_their_mean_size": null}}}, {"quantity": "conduction edge against a reference at the O atoms, in eV", "methods_and_checks": ["Plane-wave PAW calculations in the DFT code, on periodic amorphous cells of about 72 metal atoms, which a learned potential quenched and r²SCAN relaxed. The other methods are single points there, and the nuclei are at rest. DD-PBE0 has 1/ε∞ of exact exchange, and HISS is a double range-separated hybrid. DD-RSH-CAM has Thomas and Fermi's range here, counting the d shells, which isn't fitted to ε(q) as the published method's is. Each value is from six to eight cells, which the methods share, so they can agree on a difference that is only the cells' scatter. Cells that began to crystallise were dropped, and r²SCAN aged the rest by keeping the lower forms that passing defects set off. Real films are sputtered or grown, and not quenched. An edge's zero is the electrostatic potential within 0.5 Å of the O nuclei, less the free atom's, as a mean. It depends on the PAW datasets, so only changes between films in one method mean anything. Those aren't band offsets, since the zero moves with O's neighbours, as a core level does."], "members": [{"member": "In:Ga:Zn = 5:1:3, cooled at 10 K/ps", "note": "r²SCAN's standard error over 6 cells is 0.01. The two DD hybrids take 1/ε∞ = 0.255.", "r²SCAN": -9.14, "TASK": -8.74, "HSE06": -8.88, "HISS": -8.99, "DD-PBE0": -8.59, "DD-RSH-CAM": -8.62}, {"member": "In:Ga:Zn = 5:1:6, cooled at 10 K/ps", "note": "r²SCAN's standard error over 7 cells is 0.009. The two DD hybrids take 1/ε∞ = 0.256.", "r²SCAN": -9.11, "TASK": -8.72, "HSE06": -8.85, "HISS": -8.97, "DD-PBE0": -8.55, "DD-RSH-CAM": -8.59}], "agreement": {"margin": 0.03, "all methods": {"on_each_member's_sign": {"agree": 2, "disagree": 0}, "on_each_pair's_order": {"agree": 0, "disagree": 0, "too_close_to_tell": 1}}, "TASK against r²SCAN": {"on_each_member's_sign": {"agree": 2, "disagree": 0}, "on_each_pair's_order": {"agree": 0, "disagree": 0, "too_close_to_tell": 1}, "mean_difference": 0.395, "mean_absolute_difference_as_percent_of_the_mean_size": 4.3, "mean_absolute_difference_in_changes_between_members_as_percent_of_their_mean_size": 33.3}, "HSE06 against r²SCAN": {"on_each_member's_sign": {"agree": 2, "disagree": 0}, "on_each_pair's_order": {"agree": 0, "disagree": 0, "too_close_to_tell": 1}, "mean_difference": 0.26, "mean_absolute_difference_as_percent_of_the_mean_size": 2.8, "mean_absolute_difference_in_changes_between_members_as_percent_of_their_mean_size": 0.0}, "HISS against r²SCAN": {"on_each_member's_sign": {"agree": 2, "disagree": 0}, "on_each_pair's_order": {"agree": 0, "disagree": 0, "too_close_to_tell": 1}, "mean_difference": 0.145, "mean_absolute_difference_as_percent_of_the_mean_size": 1.6, "mean_absolute_difference_in_changes_between_members_as_percent_of_their_mean_size": 33.3}, "DD-PBE0 against r²SCAN": {"on_each_member's_sign": {"agree": 2, "disagree": 0}, "on_each_pair's_order": {"agree": 0, "disagree": 0, "too_close_to_tell": 1}, "mean_difference": 0.555, "mean_absolute_difference_as_percent_of_the_mean_size": 6.1, "mean_absolute_difference_in_changes_between_members_as_percent_of_their_mean_size": 33.3}, "DD-RSH-CAM against r²SCAN": {"on_each_member's_sign": {"agree": 2, "disagree": 0}, "on_each_pair's_order": {"agree": 0, "disagree": 0, "too_close_to_tell": 1}, "mean_difference": 0.52, "mean_absolute_difference_as_percent_of_the_mean_size": 5.7, "mean_absolute_difference_in_changes_between_members_as_percent_of_their_mean_size": 0.0}}}, {"quantity": "electron's effective mass, in m₀", "methods_and_checks": ["Plane-wave PAW calculations in the DFT code, on periodic amorphous cells of about 72 metal atoms, which a learned potential quenched and r²SCAN relaxed. The other methods are single points there, and the nuclei are at rest. Each value is from six to eight cells, which the methods share, so they can agree on a difference that is only the cells' scatter. Cells that began to crystallise were dropped, and r²SCAN aged the rest by keeping the lower forms that passing defects set off. Real films are sputtered or grown, and not quenched. The mass is the mean of three at the conduction band's minimum, with no carriers."], "members": [{"member": "In:Ga:Zn = 5:1:3, cooled at 10 K/ps", "note": "r²SCAN's standard error over 6 cells is 0.002.", "r²SCAN": 0.205, "TASK": 0.258, "HSE06": 0.233}, {"member": "In:Ga:Zn = 5:1:6, cooled at 10 K/ps", "note": "r²SCAN's standard error over 7 cells is 0.002.", "r²SCAN": 0.204, "TASK": 0.262, "HSE06": 0.237}], "agreement": {"margin": 0.004, "all methods": {"on_each_member's_sign": {"agree": 2, "disagree": 0}, "on_each_pair's_order": {"agree": 0, "disagree": 0, "too_close_to_tell": 1}}, "TASK against r²SCAN": {"on_each_member's_sign": {"agree": 2, "disagree": 0}, "on_each_pair's_order": {"agree": 0, "disagree": 0, "too_close_to_tell": 1}, "mean_difference": 0.0555, "mean_absolute_difference_as_percent_of_the_mean_size": 27.1, "mean_absolute_difference_in_changes_between_members_as_percent_of_their_mean_size": null}, "HSE06 against r²SCAN": {"on_each_member's_sign": {"agree": 2, "disagree": 0}, "on_each_pair's_order": {"agree": 0, "disagree": 0, "too_close_to_tell": 1}, "mean_difference": 0.0305, "mean_absolute_difference_as_percent_of_the_mean_size": 14.9, "mean_absolute_difference_in_changes_between_members_as_percent_of_their_mean_size": null}}}, {"quantity": "optical permittivity ε∞", "methods_and_checks": ["Plane-wave PAW calculations in the DFT code, on periodic amorphous cells of about 72 metal atoms, which a learned potential quenched and r²SCAN relaxed. The other methods are single points there, and the nuclei are at rest. Each value is from six to eight cells, which the methods share, so they can agree on a difference that is only the cells' scatter. Cells that began to crystallise were dropped, and r²SCAN aged the rest by keeping the lower forms that passing defects set off. Real films are sputtered or grown, and not quenched. DD-PBE0's share of exact exchange is here 1.11 over r²SCAN's ε∞ of the cell."], "members": [{"member": "In:Ga:Zn = 5:1:3, cooled at 10 K/ps", "note": "r²SCAN's standard error over 6 cells is 0.02.", "r²SCAN": 4.36, "DD-PBE0": 3.92}, {"member": "In:Ga:Zn = 5:1:6, cooled at 10 K/ps", "note": "r²SCAN's standard error over 7 cells is 0.01.", "r²SCAN": 4.39, "DD-PBE0": 3.9}], "agreement": {"margin": 0.05, "DD-PBE0 against r²SCAN": {"on_each_member's_sign": {"agree": 2, "disagree": 0}, "on_each_pair's_order": {"agree": 0, "disagree": 0, "too_close_to_tell": 1}, "mean_difference": -0.465, "mean_absolute_difference_as_percent_of_the_mean_size": 10.6, "mean_absolute_difference_in_changes_between_members_as_percent_of_their_mean_size": null}}}, {"quantity": "ions' part of the static permittivity", "methods_and_checks": ["Plane-wave PAW calculations in the DFT code, on periodic amorphous cells of about 72 metal atoms, which a learned potential quenched and r²SCAN relaxed. The other methods are single points there, and the nuclei are at rest. Each value is from six to eight cells, which the methods share, so they can agree on a difference that is only the cells' scatter. Cells that began to crystallise were dropped, and r²SCAN aged the rest by keeping the lower forms that passing defects set off. Real films are sputtered or grown, and not quenched. The ions' part is harmonic and at fixed strain, and one soft mode can raise it greatly, so a film's is its cells' median."], "members": [{"member": "In:Ga:Zn = 5:1:3, cooled at 10 K/ps", "note": "r²SCAN's standard error over 6 cells is 0.3.", "r²SCAN": 10.4}, {"member": "In:Ga:Zn = 5:1:6, cooled at 10 K/ps", "note": "r²SCAN's standard error over 7 cells is 0.3.", "r²SCAN": 9.7}]}, {"quantity": "density, in g/cm³", "methods_and_checks": ["Plane-wave PAW calculations in the DFT code, on periodic amorphous cells of about 72 metal atoms, which a learned potential quenched and r²SCAN relaxed. The other methods are single points there, and the nuclei are at rest. Each value is from six to eight cells, which the methods share, so they can agree on a difference that is only the cells' scatter. Cells that began to crystallise were dropped, and r²SCAN aged the rest by keeping the lower forms that passing defects set off. Real films are sputtered or grown, and not quenched."], "members": [{"member": "In:Ga:Zn = 5:1:3, cooled at 10 K/ps", "note": "r²SCAN's standard error over 6 cells is 0.03.", "r²SCAN": 6.31}, {"member": "In:Ga:Zn = 5:1:6, cooled at 10 K/ps", "note": "r²SCAN's standard error over 7 cells is 0.02.", "r²SCAN": 6.14}]}, {"quantity": "mean In–O bond, in Å", "methods_and_checks": ["Plane-wave PAW calculations in the DFT code, on periodic amorphous cells of about 72 metal atoms, which a learned potential quenched and r²SCAN relaxed. The other methods are single points there, and the nuclei are at rest. Each value is from six to eight cells, which the methods share, so they can agree on a difference that is only the cells' scatter. Cells that began to crystallise were dropped, and r²SCAN aged the rest by keeping the lower forms that passing defects set off. Real films are sputtered or grown, and not quenched. A metal atom is bonded to each O within 2.65 Å for In, 2.4 for Ga and 2.5 for Zn."], "members": [{"member": "In:Ga:Zn = 5:1:3, cooled at 10 K/ps", "note": "r²SCAN's standard error over 6 cells is 0.002.", "r²SCAN": 2.184}, {"member": "In:Ga:Zn = 5:1:6, cooled at 10 K/ps", "note": "r²SCAN's standard error over 7 cells is 0.002.", "r²SCAN": 2.179}]}, {"quantity": "mean Ga–O bond, in Å", "methods_and_checks": ["Plane-wave PAW calculations in the DFT code, on periodic amorphous cells of about 72 metal atoms, which a learned potential quenched and r²SCAN relaxed. The other methods are single points there, and the nuclei are at rest. Each value is from six to eight cells, which the methods share, so they can agree on a difference that is only the cells' scatter. Cells that began to crystallise were dropped, and r²SCAN aged the rest by keeping the lower forms that passing defects set off. Real films are sputtered or grown, and not quenched. A metal atom is bonded to each O within 2.65 Å for In, 2.4 for Ga and 2.5 for Zn."], "members": [{"member": "In:Ga:Zn = 5:1:3, cooled at 10 K/ps", "note": "r²SCAN's standard error over 6 cells is 0.01.", "r²SCAN": 1.882}, {"member": "In:Ga:Zn = 5:1:6, cooled at 10 K/ps", "note": "r²SCAN's standard error over 7 cells is 0.004.", "r²SCAN": 1.869}]}, {"quantity": "mean Zn–O bond, in Å", "methods_and_checks": ["Plane-wave PAW calculations in the DFT code, on periodic amorphous cells of about 72 metal atoms, which a learned potential quenched and r²SCAN relaxed. The other methods are single points there, and the nuclei are at rest. Each value is from six to eight cells, which the methods share, so they can agree on a difference that is only the cells' scatter. Cells that began to crystallise were dropped, and r²SCAN aged the rest by keeping the lower forms that passing defects set off. Real films are sputtered or grown, and not quenched. A metal atom is bonded to each O within 2.65 Å for In, 2.4 for Ga and 2.5 for Zn."], "members": [{"member": "In:Ga:Zn = 5:1:3, cooled at 10 K/ps", "note": "r²SCAN's standard error over 6 cells is 0.003.", "r²SCAN": 2.014}, {"member": "In:Ga:Zn = 5:1:6, cooled at 10 K/ps", "note": "r²SCAN's standard error over 7 cells is 0.002.", "r²SCAN": 2.012}]}, {"quantity": "mean number of bonds of In", "methods_and_checks": ["Plane-wave PAW calculations in the DFT code, on periodic amorphous cells of about 72 metal atoms, which a learned potential quenched and r²SCAN relaxed. The other methods are single points there, and the nuclei are at rest. Each value is from six to eight cells, which the methods share, so they can agree on a difference that is only the cells' scatter. Cells that began to crystallise were dropped, and r²SCAN aged the rest by keeping the lower forms that passing defects set off. Real films are sputtered or grown, and not quenched. A metal atom is bonded to each O within 2.65 Å for In, 2.4 for Ga and 2.5 for Zn."], "members": [{"member": "In:Ga:Zn = 5:1:3, cooled at 10 K/ps", "note": "r²SCAN's standard error over 6 cells is 0.03.", "r²SCAN": 5.53}, {"member": "In:Ga:Zn = 5:1:6, cooled at 10 K/ps", "note": "r²SCAN's standard error over 7 cells is 0.03.", "r²SCAN": 5.42}]}, {"quantity": "mean number of bonds of Ga", "methods_and_checks": ["Plane-wave PAW calculations in the DFT code, on periodic amorphous cells of about 72 metal atoms, which a learned potential quenched and r²SCAN relaxed. The other methods are single points there, and the nuclei are at rest. Each value is from six to eight cells, which the methods share, so they can agree on a difference that is only the cells' scatter. Cells that began to crystallise were dropped, and r²SCAN aged the rest by keeping the lower forms that passing defects set off. Real films are sputtered or grown, and not quenched. A metal atom is bonded to each O within 2.65 Å for In, 2.4 for Ga and 2.5 for Zn."], "members": [{"member": "In:Ga:Zn = 5:1:3, cooled at 10 K/ps", "note": "r²SCAN's standard error over 6 cells is 0.1.", "r²SCAN": 4.27}, {"member": "In:Ga:Zn = 5:1:6, cooled at 10 K/ps", "note": "r²SCAN's standard error over 7 cells is 0.02.", "r²SCAN": 4.14}]}, {"quantity": "mean number of bonds of Zn", "methods_and_checks": ["Plane-wave PAW calculations in the DFT code, on periodic amorphous cells of about 72 metal atoms, which a learned potential quenched and r²SCAN relaxed. The other methods are single points there, and the nuclei are at rest. Each value is from six to eight cells, which the methods share, so they can agree on a difference that is only the cells' scatter. Cells that began to crystallise were dropped, and r²SCAN aged the rest by keeping the lower forms that passing defects set off. Real films are sputtered or grown, and not quenched. A metal atom is bonded to each O within 2.65 Å for In, 2.4 for Ga and 2.5 for Zn."], "members": [{"member": "In:Ga:Zn = 5:1:3, cooled at 10 K/ps", "note": "r²SCAN's standard error over 6 cells is 0.03.", "r²SCAN": 4.24}, {"member": "In:Ga:Zn = 5:1:6, cooled at 10 K/ps", "note": "r²SCAN's standard error over 7 cells is 0.02.", "r²SCAN": 4.21}]}, {"quantity": "mean number of bonds of O", "methods_and_checks": ["Plane-wave PAW calculations in the DFT code, on periodic amorphous cells of about 72 metal atoms, which a learned potential quenched and r²SCAN relaxed. The other methods are single points there, and the nuclei are at rest. Each value is from six to eight cells, which the methods share, so they can agree on a difference that is only the cells' scatter. Cells that began to crystallise were dropped, and r²SCAN aged the rest by keeping the lower forms that passing defects set off. Real films are sputtered or grown, and not quenched. A metal atom is bonded to each O within 2.65 Å for In, 2.4 for Ga and 2.5 for Zn."], "members": [{"member": "In:Ga:Zn = 5:1:3, cooled at 10 K/ps", "note": "r²SCAN's standard error over 6 cells is 0.01.", "r²SCAN": 3.72}, {"member": "In:Ga:Zn = 5:1:6, cooled at 10 K/ps", "note": "r²SCAN's standard error over 7 cells is 0.01.", "r²SCAN": 3.77}]}]}